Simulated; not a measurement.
{"formula": "Y2Rh5SnSi2", "space_group": "P4/mbm", "property": "optical response and colour of a metal", "method": {"name": "r²SCAN", "program": "dft", "known_error": "In our tests on 21 metals, its reflectance near 633 nm missed the measured one by 4 percentage points in the median, but by 19 to 28 in copper, TiN and AuAl₂, and in an earlier test by 38 in VN."}, "notes": ["The spectrum is that of independent particles, without local fields or spin–orbit coupling. The free electrons' damping isn't calculated, but taken as 0.1 eV. The transitions between bands are smeared by 0.1 eV, and their lifetimes, which would smooth peaks and dips, are left out.", "A reflectance is a flat surface's at normal incidence, and the colour is that of its mirror reflection in daylight. They and ε are means over polarisations. The film is free-standing and has that mean ε, and the sunlight is AM1.5G. The sphere is far smaller than the wavelength, and a value for a range is a mean over photon energy. The dip is the lowest clear local minimum from 390 to 750 nm, and its place is only rough.", "The lowest plasmon is taken as the first energy at which ε₁ rises through zero with an ε₂ under 2, or under 5 if that zero is sharp. The strongest peak of energy loss can lie far higher. Over 8 eV ε₁ often grazes zero, so the plasmon can be many eV wide, and another zero could have counted. Its energy hasn't been tested against measurement."], "values": {"unscreened_plasma_energy_of_free_electrons_eV": 3.78, "least_unscreened_plasma_energy_over_polarisations_eV": 2.52, "polarisation_of_plasmon_and_onset": "along c", "lowest_plasmon_eV": 17.87, "interband_onset_eV": null, "reflectance_percent": {"450 nm": 40, "550 nm": 46, "633 nm": 53, "650 nm": 54}, "permittivity_at_633_nm": {"ε1": 1.1, "ε2": 15}, "dip_in_reflectance": {"wavelength_nm": 390, "reflectance_percent": 37}, "interband_ε2": {"0.5 eV": 48, "0.75 eV": 26, "1 eV": 23, "1.25 eV": 19, "1.5 eV": 18, "2 eV": 15, "3 eV": 11, "5 eV": 11}, "colour_CIELAB": {"L*": 74, "a*": 2, "b*": 7, "C*": 7}, "sunlight_absorbed_by_an_opaque_piece_percent": 47, "daylight_through_a_10_nm_film_percent": 32, "width_of_hyperbolic_range_eV": 0.0, "absorption_of_a_small_sphere_in_water_um2_per_um3": {"400 to 700 nm": 17, "700 to 1350 nm": 5.3}, "mean_interband_ε2_from_800_to_2500_nm": 25}, "structure": {"cell": {"a": 9.745, "c": 3.51}, "sites": [["Y", "4g", 0.1764, 0.6764, 0], ["Rh", "2c", 0, 0.5, 0.5], ["Rh", "8j", 0.0695, 0.218, 0.5], ["Sn", "2a", 0, 0, 0], ["Si", "4g", 0.3792, 0.8792, 0]], "relaxed_in": "r²SCAN", "starting_structure": "a calculated one from the Alexandria database"}, "ground_state": {"method": "r²SCAN", "program": "dft", "energy_above_hull_meV_per_atom": 32, "magnetic_order": "none"}, "notes_on_the_results": {"notes": ["The free electrons' plasma energy is 3.78 eV (2.5 across c and 5.5 along c). The plasmon is given for light polarised along c, where the crystal conducts best. That polarisation's ε₁ first rises through zero at 2.56 eV, but with an ε₂ of 8.3 that is too damped to count as a plasmon. The lowest zero that is sharp, or has little loss, is the plasmon at 17.87 eV.", "For light polarised along c, the ε₂ of the transitions between bands is already over 1 at 0.3 eV, the lowest energy that is looked at, so no onset is given. A clear window, in which it stays under 1 just above the plasmon, is looked for only where the plasmon lies under 5 eV.", "At 633 nm, by axis, ε is 5.4 + 18i across c and −7.6 + 10i along c. Depending on the polarisation, it reflects 48% across c and 62% along c, a contrast of 14 points.", "The absorption of a small sphere of it in water has no strong, clear peak between 0.5 and 5 eV, but rises to 42 μm² per μm³ by 5 eV. The sphere's plasmon needs ε₁ near −3.5 and a small ε₂.", "From 0.73 eV to 2.55 eV, ε₁ is negative for one polarisation and positive for another, and that is the widest of several such stretches. But to count as hyperbolic it has to be larger in size than ε₂ in both, and no such range is 0.05 eV wide. Within that stretch it comes nearest at 1.64 eV, where ε is 10 + 17i across c and −15 + 20i along c."]}, "run_times": {"this_property": ["r²SCAN single point with independent-particle optics (20 atoms, 192 k-points, 96-point k-mesh for the optics, 303 bands, k·p interpolation between the k-points): 5.8 min on 4 vCPUs (Intel Xeon)."]}}